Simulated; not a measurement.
{"formula": "ZnSe", "space_group": "F-43m", "property": "a dopant's or impurity's charge states, levels and formation energy", "of": {"defect": "Br on Se's site"}, "series": ["Guests on Se's site in ZnSe (F-43m)", "Br on Se's site in different crystals"], "results": {"r²SCAN": {"method": {"name": "r²SCAN supercell at one k-point, searched from several starting structures in PBEsol, corrected for its size, and set against HSE06's band edges, with the energies of the states that are stable or nearly so from a larger supercell of 128 atoms", "program": "VASP 6.6.1 for the supercells and the alignment of the band edges, and our DFT code for the host's permittivities, gap in HSE06 and competing phases, with our own scripts for the search, the relaxations and the size correction", "known_error": "As it's run here, 16 levels of single donors were 0.12 eV from measured ones on average, or 39% of their mean depth. It gave no value for 4 more, which may be the harder ones. The tests of the method as it's run here weren't blind: the calculation, and our rules for which values count, were refined after results on those cases had been seen, though nothing was fitted to them. With earlier builds and no larger supercell, a blind test missed our pass mark on 20 donors, whose depths were 0.15 eV from measured ones on average (75% of the mean depth). Formation energies were checked only for 8 interstitial 3d metals in Si, and were 0.43 eV (16%) from measured ones on average, and mostly too low.", "formation_energies": "They are VASP's, all lowered by 0.01 eV, which is our DFT code's difference from it on single points at a charge of +1, each with its own elements. That is because VASP's PAW files here are lighter."}, "values": {"host_band_gap_in_HSE06_eV": 2.42, "stable_charges": [1, 0], "transition_levels": [{"charges": "+1/0", "rests_on": "a hydrogen-like model with r²SCAN's band mass", "above_valence_band_eV": 2.4, "below_conduction_band_eV": 0.02, "kind": "shallow donor"}], "formation_energy_with_fermi_level_at_valence_band_top_eV": {"+1": -1.06, "0": 1.34}, "formation_energy_with_fermi_level_in_mid_gap_eV": 0.15, "growth_for_these_energies": {"favours_the_defect": "most", "chemical_potentials_from_elements_at_0_K_eV": {"Br": -1.57, "Se": -1.7}, "in_equilibrium_with": ["elemental Zn", "solid ZnBr₂ from the Materials Project"]}}, "bader_charges": {"method": "Bader's partition of r²SCAN's density in our DFT code, on VASP's structures and spins, in units of e. They are usually much smaller than formal charges.", "by_the_cell's_charge": {"+1": {"guest": -0.58, "atom_that_it_replaces": -0.84, "nearest_neighbours": [{"element": "Zn", "count": 4, "mean_charge": 0.86, "in_the_perfect_crystal": 0.84}]}}}, "second_code": {"method": "Our DFT code repeated the stable states in r²SCAN as single points on VASP's structures and spins, with its own PAW files and its own energies of the elements. It then searched each for a lower electronic state, with the spin free and the atoms held. The structures, the band edges, any change in a larger supercell and any hydrogen-like estimate are taken from the first calculation, so those aren't checked.", "formation_energy_from_the_elements_in_mid_gap": {"VASP_eV": 0.29, "dft_eV": 0.28, "difference_as_percent": -4.1}, "search_by_charge": {"+1": "It found no state more than 0.05 eV lower."}}}, "HSE06": {"method": {"name": "HSE06 supercell at one k-point, with the atoms relaxed from where r²SCAN left them after a search in PBEsol, and corrected for its size, with r²SCAN's changes of energy in a larger supercell of 128 atoms", "program": "Our DFT code, after the semilocal runs in VASP 6.6.1, with our own scripts for the search, the relaxations and the size correction", "known_error": "As it's run here, 19 levels of single donors were 0.10 eV from measured ones on average, or 32% of their mean depth. It gave no value for 1 more, which may be the harder ones. The tests of the method as it's run here weren't blind: the calculation, and our rules for which values count, were refined after results on those cases had been seen, though nothing was fitted to them. With an earlier build of VASP, no larger supercell and the atoms held, a blind test missed our pass mark on 20 donors, whose depths were 0.13 eV from measured ones on average (59% of the mean depth)."}, "values": {"host_band_gap_eV": 2.42, "stable_charges": [1, 0], "transition_levels": [{"charges": "+1/0", "rests_on": "a hydrogen-like model with r²SCAN's band mass", "above_valence_band_eV": 2.4, "below_conduction_band_eV": 0.02, "kind": "shallow donor"}]}}, "DD-RSH-CAM": {"method": {"name": "DD-RSH-CAM supercell at one k-point, with the atoms relaxed from where r²SCAN left them after a search in PBEsol, and corrected for its size, with r²SCAN's changes of energy in a larger supercell of 128 atoms", "program": "Our DFT code, after the semilocal runs in VASP 6.6.1, with our own scripts for the search, the relaxations and the size correction", "known_error": "As it's run here, 20 levels of single donors were 0.15 eV from measured ones on average, or 50% of their mean depth, and mostly too deep. The tests of the method as it's run here weren't blind: the calculation, and our rules for which values count, were refined after results on those cases had been seen, though nothing was fitted to them. With an earlier build of VASP, no larger supercell and the atoms held, a blind test missed our pass mark on 17 donors, whose depths were 0.19 eV from measured ones on average (79% of the mean depth)."}, "values": {"host_band_gap_eV": 3.08, "stable_charges": [1, 0], "transition_levels": [{"charges": "+1/0", "rests_on": "a hydrogen-like model with r²SCAN's band mass", "above_valence_band_eV": 3.06, "below_conduction_band_eV": 0.02, "kind": "shallow donor"}]}}}, "agreement": "The functionals r²SCAN, HSE06 and DD-RSH-CAM agree that this defect can turn positive (a donor level), and that it is stable at a charge of +1 and 0. A level counts here however deep it is, and needn't dope the crystal. The one level that can be compared is (+1/0): r²SCAN, HSE06 and DD-RSH-CAM make it shallow by the same hydrogen-like model, and differ by under 1% of the gap. These results aren't independent: the hybrids start from r²SCAN's structures and spins, or from each other's, and try no other charge, and r²SCAN takes HSE06's band edges.", "formation_energy_from_the_elements_in_mid_gap": {"about": "The guest comes from its element at 0 K, and any atom that it replaces returns to its own, so no compound limits their chemical potentials. The Fermi level is in the middle of HSE06's gap, and each method has its own lowest charge there. The elements have r²SCAN's structures and magnetic orders in each method, but for weak moments and moves worth under 0.05 eV, and any change that r²SCAN found in a larger supercell is added in each. Unless it's noted otherwise, the r²SCAN and rev-vdW-DF2 values are VASP's, shifted by our DFT code's difference from it on single points in r²SCAN. The HSE06 value comes from the same code and supercells as its levels, with no dispersion forces. The rev-vdW-DF2 value comes from single points in VASP on r²SCAN's structures and spins, at each charge within 0.5 eV of the lowest in r²SCAN. HSE06's and rev-vdW-DF2's formation energies haven't been checked against measurements.", "r²SCAN": {"program": "VASP, shifted towards our DFT code", "charge": 1, "energy_eV": 0.28}, "HSE06": {"program": "our DFT code", "charge": 1, "energy_eV": 0.25, "by_charge_with_fermi_level_at_valence_band_top_eV": {"+1": -0.96}}, "rev-vdW-DF2": {"program": "VASP, shifted towards our DFT code", "charge": 1, "energy_eV": 0.26}, "agreement": {"on_the_sign": "they agree", "spread_eV": 0.03, "spread_as_percent_of_the_mean_size": 11}}, "explaining_quantities": {"about": "These are for the first supercell, and the charges that came out stable, except those whose energy is only an estimate. Each functional relaxes from the last one's structure, and stops once it's predicted to gain under 8 meV more (16 in r²SCAN, after its first step), so distances may be a few hundredths of an Å off its own minimum, or still the last one's. One k-point can split bonds that should be equal, by as much as 6% for a soft centre in a narrow gap, and so a splitting of that size doesn't show a real distortion. A guest's move off its site may be false too. Orbitals are Kohn–Sham ones at the supercell's one k-point, which misses the band edges, and count from that functional's own valence-band top with no correction for the cell's charge, so they aren't transition levels. The nearest atoms needn't all be bonded.", "host_band_edges_on_r²SCAN's_structure_with_the_mean_potentials_aligned": {"r²SCAN": {"valence_band_top_eV": 0.0, "conduction_band_bottom_eV": 1.86}, "HSE06": {"valence_band_top_eV": -0.34, "conduction_band_bottom_eV": 2.08}}, "host_static_permittivity_in_r²SCAN_principal_values": [9.5, 9.5, 9.5], "r²SCAN": {"moments_and_shares": "within VASP's atomic spheres", "nearest_atoms_of_the_replaced_atom_Å": {"Zn": [2.45, 2.45, 2.46, 2.46]}, "by_charge": {"+1": {"no_atom_moved_in_this_functional": true, "nearest_atoms_Å": {"Zn": [2.65, 2.65, 2.71, 2.73]}, "guest_off_its_site_Å": 0.02, "largest_move_of_a_host_atom_Å": 0.25, "the_cell's_moment_μB": 0, "highest_filled_orbital": {"eV": -0.15, "percent_on_the_guest": 1}, "lowest_empty_orbital": {"eV": 2.81, "percent_on_the_guest": 3}}}}, "HSE06": {"moments_and_shares": "Hirshfeld's and Voronoi's, in our DFT code", "nearest_atoms_of_the_replaced_atom_Å": {"Zn": [2.45, 2.45, 2.46, 2.46]}, "by_charge": {"+1": {"no_atom_moved_in_this_functional": true, "nearest_atoms_Å": {"Zn": [2.65, 2.65, 2.71, 2.73]}, "guest_off_its_site_Å": 0.02, "largest_move_of_a_host_atom_Å": 0.25, "the_cell's_moment_μB": 0, "highest_filled_orbital": {"eV": -0.2, "percent_on_the_guest": 1}, "lowest_empty_orbital": {"eV": 3.43, "percent_on_the_guest": 3}}}}, "DD-RSH-CAM": {"moments_and_shares": "Hirshfeld's and Voronoi's, in our DFT code", "nearest_atoms_of_the_replaced_atom_Å": {"Zn": [2.45, 2.45, 2.46, 2.46]}, "by_charge": {"+1": {"nearest_atoms_Å": {"Zn": [2.63, 2.63, 2.68, 2.69]}, "guest_off_its_site_Å": 0.01, "largest_move_of_a_host_atom_Å": 0.23, "the_cell's_moment_μB": 0, "highest_filled_orbital": {"eV": -0.2, "percent_on_the_guest": 0}, "lowest_empty_orbital": {"eV": 4.06, "percent_on_the_guest": 4}}}}}, "structure": {"host": {"relaxed_in": "r²SCAN", "relaxed_by": "our DFT code", "cell": {"a": 5.667}, "sites": [["Zn", "4a", 0, 0, 0], ["Se", "4c", 0.25, 0.25, 0.25]], "starting_structure": "a measured one from the Crystallography Open Database"}, "defect_in_r²SCAN": {"supercell_vectors_Å": [[-8.5, 0.0, 8.5], [0.0, 8.5, 8.5], [-8.5, 8.5, 0.0]], "the_16_nearest_atoms_from_the_guest_by_charge_Å": {"+1": [["Zn", -1.54, -1.51, -1.54], ["Zn", 1.54, -1.51, 1.54], ["Zn", 1.56, 1.59, -1.56], ["Zn", -1.56, 1.59, 1.56], ["Se", -2.84, -2.82, 0.02], ["Se", 2.84, -2.82, -0.02], ["Se", 0.02, -2.82, -2.84], ["Se", -0.02, -2.82, 2.84], ["Se", 2.84, 0.0, -2.84], ["Se", 2.84, 0.04, 2.85], ["Se", -2.84, 0.0, 2.85], ["Se", -2.85, 0.04, -2.84], ["Se", 2.85, 2.86, 0.03], ["Se", -0.03, 2.87, -2.85], ["Se", -2.85, 2.87, -0.02], ["Se", 0.03, 2.86, 2.85]]}}}, "notes": {"on all the methods": ["Charges from +1 to −1 were calculated, in a supercell of 54 atoms whose images lie 12.0 Å apart. There, at one mean-value k-point, away from Γ, VASP relaxed 18 defect structures with PBEsol, and then, with r²SCAN, the best at each charge that the defect held. A relaxation stops, often at its first step in the second functional, once it is predicted to gain under 4 meV more in the first or 8 meV in the second (16 after its first step), and that gain is counted. One that runs out of steps may have up to 50 meV left. The size correction (after Kumagai and Oba) uses a static permittivity of 9.5. Of the structures in PBEsol, 4 began from random distortions, at a charge of +1. Where PBEsol left other forms near the best there, the lowest few were relaxed in r²SCAN too. Last, two in PBEsol began from the best structure of a nearby charge. That stage found no clearly lower state that is counted.", "At a charge of −1 the extra electrons spread widely from each of the search's usual starting structures that settled in PBEsol, whose conduction band lies too low. So four distorted starting structures were relaxed again at a k-point where that band lies 0.85 eV higher. The lowest structure that kept those electrons localised was relaxed in r²SCAN at the usual k-point, and kept them there too.", "Only the nearest neighbours are listed, so longer bonds may be left out.", "Every value leaves out spin–orbit coupling, which in r²SCAN narrows the host's gap by 0.12 eV (7%).", "The host was relaxed with its symmetry kept. On a coarser k-mesh that both codes took, VASP's gap with the supercell's PAW files differs from our DFT code's in HSE06 by −0.020 eV (−0.8%), and in DD-RSH-CAM by −0.033 eV (−1.1%).", "DD-RSH-CAM's share of exact exchange comes from the electronic permittivity in r²SCAN, and wasn't made self-consistent. Fitted to the screening in the random-phase approximation on r²SCAN's bands, its inverse range is 1.23 Å⁻¹.", "The search can still miss a lower structure. In 91 settled defects of a random sample, twelve further random starting structures at each charge that they held lowered the least energy at some Fermi level by over 0.1 eV in 11, in r²SCAN's first supercell. The median of those falls was 0.4 eV (17% of the gap), and the largest 1.9 eV. Counting unstable charges too, 27 of 424 states fell by over 0.1 eV. This record's values include no such further random structures.", "To scale any error here, 0.1 eV is 4.1% of this crystal's gap in HSE06. The tests and other runs of ours that the methods' notes cite mostly used earlier builds of the programs."], "on r²SCAN": ["Aligned by the mean electrostatic potential, HSE06's valence-band top lies 0.34 eV below r²SCAN's, and its conduction-band bottom 0.22 eV above r²SCAN's, whose gap is 1.86 eV with the supercell's settings. Unless it is said below, a deep level stays put while those edges move, so its depth changes by that edge's shift.", "With r²SCAN, VASP also relaxed the states that are stable or nearly so in a larger supercell, of 128 atoms whose images lie 16.0 Å apart, and corrected them likewise. That changed their energies by −0.01 eV at +1. The results include those changes, while the structures are the first cell's. Any other charge takes the change of the nearest one that was repeated. Counting from the valence-band top, the first cell alone gave (+1/0) shallow, about 0.021 eV from the conduction-band bottom by a hydrogen-like model.", "The level (+1/0) is shallow: no deeper state of its electron was found by a search that began in PBEsol, and a hydrogen-like model with a calculated band mass of 0.14 free-electron masses binds it by roughly 0.021 eV.", "At a charge of +1, it has 4 Zn at 2.65 to 2.73 Å, where Se had 4 Zn at 2.45 Å.", "With the Fermi level at the valence-band top, the formation energy is 4.59 eV at a charge of −1. By these runs that charge is never stable, and in a larger cell the defect may not keep it.", "Br₂ is taken as no richer than at 1000 K and 1 bar, and all else is at 0 K. With the Fermi level less than 1.06 eV above the valence-band top its energy is below zero, so it would form until it had pushed the Fermi level back.", "HSE06 often makes so wide a gap too narrow, by a few tenths of an eV or, in the widest, by over 2 eV, so levels may lie further from one edge or both than is given, and one just inside the true gap may be missed. The edges' error also passes into the formation energies of charged states, and of those with a shallow or localised carrier.", "The chemical potentials rest on energies at 0 K in r²SCAN, by our DFT code, of the elements, the host and any competing phases, each relaxed within its symmetry and searched for lower magnetic states in small cells. Those phases were picked from lists of known and predicted crystals by earlier calculations and learned potentials' estimates, so one may have been missed. Unmeasured cells that seem to be only the host with a little of the guest weren't counted."], "on HSE06": ["Our DFT code then relaxed the perfect cell and four of the defect's structures in HSE06, on the same lattice. The perfect cell's atoms hardly moved. The valence-band top is the perfect cell's highest level, moved by HSE06's step from its k-point to the true top, and the gap of 2.4 eV is HSE06's by our DFT code.", "At each structure's end our DFT code searched for a lower electronic state, with the net spin free. The atoms were held in that search, so it can miss a state that is lower only once they have moved. For the states that count it found none more than 0.03 eV lower.", "With r²SCAN, VASP also relaxed the states that are stable or nearly so in a larger supercell, of 128 atoms whose images lie 16.0 Å apart, and corrected them likewise. That changed their energies by −0.01 eV at +1. HSE06 wasn't run in that cell, and its energies at those charges are given the same changes. Any other charge takes the change of the nearest one that was repeated.", "As the Fermi level rises through the gap, the defect's charge goes from +1 to 0. (+1/0) is shallow: no deeper state of its electron was found, and a hydrogen-like model with a calculated band mass of 0.14 free-electron masses binds it by roughly 0.021 eV. No negative state was found to be stable in the gap.", "Counting from the valence-band top, the study from r²SCAN's energies, in the same gap, has (+1/0) shallow, about 0.021 eV from the conduction-band bottom by a hydrogen-like model.", "At a charge of +1, it has 4 Zn at 2.65 to 2.73 Å, where Se had 4 Zn at 2.45 Å.", "The defect's own relaxation in HSE06 gained 0.00 eV at +1, 0.00 eV at 0 and 0.02 eV at −1.", "A shallow level's depth isn't the hybrid's own, since the model takes the mass and permittivity that the study in r²SCAN used. HSE06 often makes so wide a gap too narrow, by a few tenths of an eV or, in the widest, by over 2 eV, so levels may lie further from one edge or both than is given, and one just inside the true gap may be missed."], "on DD-RSH-CAM": ["Our DFT code then relaxed the perfect cell and four of the defect's structures in DD-RSH-CAM, on the same lattice. The perfect cell's atoms hardly moved. The valence-band top is the perfect cell's highest level, moved by DD-RSH-CAM's step from its k-point to the true top, and the gap of 3.1 eV is DD-RSH-CAM's by our DFT code. DD-RSH-CAM's share of exact exchange falls from 100% at short range to 16% at long range, which is the inverse of the crystal's electronic permittivity, and is half way between at 0.4 Å.", "At each structure's end our DFT code searched for a lower electronic state, with the net spin free. The atoms were held in that search, so it can miss a state that is lower only once they have moved. For the states that count it found none more than 0.03 eV lower.", "With r²SCAN, VASP also relaxed the states that are stable or nearly so in a larger supercell, of 128 atoms whose images lie 16.0 Å apart, and corrected them likewise. That changed their energies by −0.01 eV at +1. DD-RSH-CAM wasn't run in that cell, and its energies at those charges are given the same changes. Any other charge takes the change of the nearest one that was repeated.", "As the Fermi level rises through the gap, the defect's charge goes from +1 to 0. (+1/0) is shallow: no deeper state of its electron was found, and a hydrogen-like model with a calculated band mass of 0.14 free-electron masses binds it by roughly 0.021 eV. No negative state was found to be stable in the gap (though the crossing (+1/−1) lies only 0.29 eV inside the conduction band).", "Counting from the valence-band top, the study from r²SCAN's energies, in HSE06's gap of 2.4 eV, has (+1/0) shallow, about 0.021 eV from the conduction-band bottom by a hydrogen-like model.", "At a charge of +1, it has 4 Zn at 2.63 to 2.69 Å, where Se had 4 Zn at 2.45 Å.", "At a charge of −1 it can rearrange, but the best such structure that was found misses being stable by 0.59 eV where it comes nearest: it has 4 Zn at 2.46 to 2.95 Å, where Se had 4 Zn at 2.45 Å, and lies 0.6 Å off the site, and one Zn atom has moved 1.2 Å off its site.", "The defect's own relaxation in DD-RSH-CAM gained 0.01 eV at +1, 0.02 eV at 0 and 0.05 eV at −1.", "These further numbers aren't settled. Another state at a charge of 0 isn't counted, since a carrier has a wide orbital, which in so small a cell gains too much by exchange with itself. If it is counted, then by DD-RSH-CAM's own states, at +1, 0 and −1, (+1/0) lies 0.55 eV inside the conduction band. The energy of so spread an electron depends on the cell. At its one k-point, the perfect crystal's lowest empty level lies 1.11 eV above the conduction-band bottom, and the electron gains up to 0.26 eV by exchange with itself.", "A shallow level's depth isn't the hybrid's own, since the model takes the mass and permittivity that the study in r²SCAN used."]}, "run_times": ["HSE06 single point, with a search for lower states, in our DFT code (54 atoms): 165 s on 8 vCPUs (AMD EPYC).", "HSE06 relaxation, with a search for lower states, in our DFT code (54 atoms): 67 s on 8 vCPUs (AMD EPYC).", "HSE06 band edges of the host in our DFT code (2 atoms): 4 s on 16 vCPUs (AMD EPYC).", "HSE06 relaxation, with a search for lower states, in our DFT code, 4 runs (54 atoms): 12 to 15 s each on one H200.", "DD-RSH-CAM single point, with a search for lower states, in our DFT code (54 atoms): 207 s on 8 vCPUs (AMD EPYC).", "DD-RSH-CAM relaxation, with a search for lower states, in our DFT code, 3 runs (54 atoms): 143 to 659 s each on 8 vCPUs (AMD EPYC, Intel Xeon).", "DD-RSH-CAM band edges of the host in our DFT code (2 atoms): 8 s on 16 vCPUs (AMD EPYC).", "DD-RSH-CAM relaxation, with a search for lower states, in our DFT code, 2 runs (54 atoms): 18 to 21 s each on one H200.", "HSE06 single point of a reference in our DFT code, 2 runs (3 to 4 atoms): 9 to 17 s each on 8 vCPUs (AMD EPYC).", "r²SCAN single point, with a search for lower states, in our DFT code, 2 runs (54 atoms): 35 to 48 s each on 8 vCPUs (AMD EPYC).", "r²SCAN single point of a reference in our DFT code, 2 runs (3 to 4 atoms): 3 to 6 s each on 8 vCPUs (AMD EPYC, Intel Xeon)."]}